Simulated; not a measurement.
{"formula": "CuInTe2", "space_group": "I-42d", "property": "the elastic constants, and the bulk, shear and Young's moduli", "method": {"name": "small strains, starting from the crystal as relaxed in rVV10", "program": "VASP 6.6.1", "run_in": "rVV10", "as_run": ["VASP strained the relaxed crystal, in rVV10."], "in_general": "The cell is strained slightly along each independent direction, its atoms are relaxed, and the elastic constants are read from the stresses, in the ground state's own method and magnetic order. The moduli are Hill's means for a dense polycrystal at 0 K. They say how a perfect crystal gives at first, and nothing of when it yields or breaks. Our DFT code, VASP or ABINIT gives the forces and stresses, and our own scripts fit the constants to them. Outside our DFT code they also relax the atoms, and they correct VASP's stress for its cutoff."}, "notes": ["VASP strained the relaxed crystal, in rVV10."], "values": {"bulk_modulus_in_GPa": 43, "shear_modulus_in_GPa": 18, "Young's_modulus_in_GPa": 47}, "structure": {"cell": {"a": 6.327, "c": 12.703}, "sites": [["Cu", "4a", 0, 0, 0], ["In", "4b", 0, 0, 0.5], ["Te", "8d", 0.2139, 0.25, 0.125]], "relaxed_in": "rVV10", "starting_structure": "a measured one from the Crystallography Open Database"}, "notes_on_the_results": {"notes": ["Elastic constants in GPa (atoms relaxed under strains of about 2%, x along a and y in the plane of a and b): C₁₁ = 57.8, C₁₂ = 36.6, C₁₃ = 35.7, C₃₃ = 57.5, C₄₄ = 24.7, C₆₆ = 25.3.", "A polycrystal, by Hill's mean: bulk modulus 43.3 GPa, shear modulus 17.8 GPa, Young's modulus 47.0 GPa, Poisson's ratio 0.32."]}, "run_times": {"this_calculation": ["The learned potential PET-OMat, finite-difference Hessian to precondition DFT's relaxation, 4 runs (8 atoms): 9 to 12 s each on 4 vCPUs (Intel Xeon), summing to 43 s.", "VASP, rVV10 relaxation in a fixed cell for the elastic constants, 4 runs (8 atoms, 11×11×11 k-mesh, 3 steps): 13 to 40 min each on 16 vCPUs, summing to 1.7 h.", "Together these used 27 vCPU-hours."]}}